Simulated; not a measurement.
{"formula": "Li2Tl2GeTe4", "space_group": "Fmm2", "property": "electric field gradients and quadrupole couplings", "method": {"name": "r²SCAN+rVV10", "program": "dft", "known_error": "In our tests on 74 crystals, 83 quadrupole couplings of various elements lay typically 10% from the measured ones, and within 25% four times in five, though small ones can be far off."}, "notes": ["The gradients are for atoms at rest. Vzz is the tensor's principal value of largest size. A coupling is the size of eQVzz/h, for the isotope's tabulated quadrupole moment Q (Stone, IAEA, INDC(NDS)-0833, 2021). A site's number counts its element's sites in the structure's order.", "Spin–orbit coupling is left out, which can move the gradients at and beside Tl and Te. In our tests it moved some heavy elements' by next to nothing, and Bi's in Bi₂Se₃ by over half.", "We haven't compared a gradient at Tl with measurement, so the known error doesn't cover it.", "The remaining notes are on the crystal's structure and ground state.", "Without spin–orbit coupling, a narrow gap in r²SCAN+rVV10 of a compound of Sb, Te, Hg or Tl can be too wide as well as too narrow.", "With spin–orbit coupling a gap in r²SCAN+rVV10 is usually too narrow, so it needn't be nearer the real one than the gap without."], "caution": "Some of these results are doubtful; see the notes after them.", "values": {"sites": {"Li": {"Vzz_1e21_V_per_m2": -0.033, "asymmetry": 0.72, "Vzz_axis": "at 24° to its shortest bond (to Te)", "isotope": "7Li", "quadrupole_coupling_size_MHz": 0.032, "highest_NQR_line_MHz": 0.017}, "Tl": {"Vzz_1e21_V_per_m2": -5.73, "asymmetry": 0.57}, "Ge": {"Vzz_1e21_V_per_m2": -0.93, "asymmetry": 0.9, "isotope": "73Ge", "quadrupole_coupling_size_MHz": 4.39, "highest_NQR_line_MHz": 0.681}, "Te1": {"Vzz_1e21_V_per_m2": 50.7, "asymmetry": 0.26}, "Te2": {"Vzz_1e21_V_per_m2": 48.8, "asymmetry": 0.18}}}, "structure": {"cell": {"a": 12.125, "b": 11.966, "c": 7.199}, "sites": [["Li", "8d", 0.1186, 0, 0], ["Tl", "8b", 0.25, 0.25, 0.1128], ["Ge", "4a", 0, 0, 0.5897], ["Te", "8c", 0, 0.1702, 0.8169], ["Te", "8d", 0.1692, 0, 0.3675]], "relaxed_in": "r²SCAN+rVV10", "starting_structure": "a calculated one, made by putting other elements into a structure from the Materials Project or the Crystallography Open Database and relaxing it with the learned potential PET-OMat"}, "ground_state": {"method": "r²SCAN+rVV10", "program": "dft", "energy_above_hull_meV_per_atom": 21, "magnetic_order": "none"}, "notes_on_the_results": {"notes": ["Where the asymmetry is near 1, Vzz's sign and axis say little."]}, "run_times": {"this_property": ["r²SCAN+rVV10 single point with electric field gradients (9 atoms, 189 k-points): 53 s on 4 vCPUs (Intel Xeon)."]}}